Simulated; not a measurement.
{"formula": "CdH2Se2O8", "space_group": "P2_1/c", "property": "refractive index and optical absorption", "method": {"name": "r²SCAN by independent particles, moved to HSE06's gap, without excitons, local fields, phonons or spin–orbit coupling", "program": "dft", "known_error": "In our tests on 54 crystals with direct gaps over 1.2 eV, it missed the refractive index measured below the gap by 3% on average, while Abbe numbers were about a quarter too high, and absorption near the edge was often only half the measured."}, "notes": ["The remaining notes are on the crystal's structure and ground state.", "The gap in r²SCAN is typically 20 to 30% too narrow, by our tests."], "structure": {"cell": {"a": 7.038, "b": 10.537, "c": 10.18, "beta": 110.2}, "sites": [["Cd", "4e", 0.1323, 0.0278, 0.3041], ["H", "4e", 0.2936, 0.0344, 0.9057], ["H", "4e", 0.3187, 0.7189, 0.6965], ["Se", "4e", 0.1253, 0.1802, 0.9864], ["Se", "4e", 0.3423, 0.5761, 0.1522], ["O", "4e", 0.083, 0.1723, 0.1326], ["O", "4e", 0.0747, 0.6425, 0.6502], ["O", "4e", 0.193, 0.6022, 0.9923], ["O", "4e", 0.2105, 0.5207, 0.2455], ["O", "4e", 0.2205, 0.1842, 0.466], ["O", "4e", 0.3059, 0.0653, 1.0012], ["O", "4e", 0.4354, 0.7222, 0.2201], ["O", "4e", 0.4587, 0.5095, 0.8255]], "relaxed_in": "r²SCAN", "starting_structure": "a calculated one from the Materials Cloud three-dimensional crystals database, as copied in the data set Massive Atomic Diversity"}, "values": {"refractive_index_at_long_wavelengths": 1.67, "electronic_permittivity": 2.8, "refractive_index_at_589_nm": 1.69, "refractive_index_at_589_nm_by_polarisation": {"along b": 1.68, "at 25° from a": 1.69, "at 45° from c": 1.72}, "birefringence_at_long_wavelengths": 0.037, "birefringence_at_589_nm": 0.038, "abbe_number": 47, "onset_of_direct_absorption_at_1_per_μm_eV": 5.52, "onset_above_band_gap_eV": 0.63, "onset_of_direct_absorption_at_10_per_μm_eV": 6.15, "direct_absorption_at_589_nm_per_μm": 0, "efficiency_of_an_ideal_solar_cell_0.5_μm_thick_by_direct_absorption_percent": 0.0}, "ground_state": {"method": "r²SCAN", "program": "dft", "energy_above_hull_meV_per_atom": 11, "magnetic_order": "none"}, "notes_on_the_results": {"notes": ["Every transition is moved up by 1.27 eV, which makes the least direct gap 4.92 eV, as in HSE06. The band gap in HSE06 is 4.90 eV, and without phonons nothing is absorbed between the two.", "The transition across r²SCAN's least direct gap, at Γ, is forbidden or nearly so: its Kane energy 2|p|²/m is under 0.01 eV. The first transition at that point whose mean Kane energy is 1 eV or more lies 0.97 eV higher.", "Direct absorption that is under 1 per μm, but can still matter in a thick piece, begins at the least direct gap of 4.92 eV.", "Some polarisation reaches 1 per μm at 5.42 eV, and at 5.56 eV all of them do, a spread of 0.14 eV. The first polarisation lies at 12° from a and the last at 43° from c, 79° apart.", "Up to 12 eV, the mean ε₂, smoothed by 0.1 eV, has peaks of 2.0 at 8.3 eV and 3.2 at 10.2 eV.", "The onsets share the error of HSE06's gap. In our tests on crystals other than halides to which it gave 4 to 6 eV, HSE06 missed 14 measured band gaps by 0.4 eV on average, nearly always too narrow, and 28 edges of absorption by as much, either way."]}, "run_times": {"this_property": ["HSE06 single point with band energies (52 atoms, 12 k-points, bands at 6 k-points): 47 s on 32 vCPUs (AMD EPYC).", "r²SCAN single point with independent-particle optics (52 atoms, 24 k-points, 12-point k-mesh for the optics, 356 bands, k·p interpolation between the k-points): 80 s on 16 vCPUs (AMD EPYC).", "r²SCAN single point with independent-particle optics (52 atoms, 24 k-points, 1 k-point for the optics, 88 empty bands): 32 s on 16 vCPUs (AMD EPYC).", "Together these used 55 vCPU-minutes."]}}